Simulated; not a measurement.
{"property": "XPS core-level shifts at a defect", "host": "monoclinic HfO₂", "formula": "HfO2", "space_group": "P2_1/c", "defect": "Zr on a site of Hf next to Zr on a site of Hf", "symbol": "Zr_Hf–Zr_Hf(0)", "charge": 0, "series": ["Core-level shifts of Zr in monoclinic HfO₂", "Core-level shifts of the host's atoms around a guest on a site of Hf next to Zr on a site of Hf in monoclinic HfO₂"], "method": "Every value is calculated by DFT, and not measured, in the plane-wave PAW program VASP 6.6.1. The cell has 144 sites, on a lattice from r²SCAN in our DFT code, with one mean-value k-point, a cutoff of 410 eV and the PAW files Hf_sv_GW, O and Zr_sv. The start is the lowest state of this charge in an earlier search of many sites, shapes and spins, in r²SCAN and HSE06. Its relaxation is in the meta-GGA r²SCAN, as a closed shell. That state's bonds, charges and core levels are used to choose at most three atoms, within 5.5 Å of the defect. On that structure, r²SCAN, the screened hybrid HSE06 and the GGA PBEsol give each one's binding energy as the difference of two total energies (ΔSCF), without and with a whole core hole. Its electron leaves the cell, the valence electrons relax, and the atoms and the other core electrons are held. The hole has no spin, and there is no spin–orbit coupling. Such an energy holds a constant of the PAW file, so only its shift is given, from a reference in the same supercell. Our own code aligns each cell with the perfect one by its far atoms' core levels, and takes out the potential of a charged defect's images, as Kumagai and Oba's point charges (Phys. Rev. B 89, 195205) in the crystal's calculated static permittivity. Bader charges are from critic2, with the smooth valence density summed in the whole density's basins, so they can differ from all-electron ones. The warm-ups start from neutral atoms' density, which in a charged cell draws a harmless warning from VASP's mixer (BRMIX).", "definitions": "A positive shift is to a higher binding energy. It's that between two peaks of one sample, with one Fermi level, in the limit of few defects. A defect that moves the Fermi level also moves all the peaks together, which isn't counted. A charged defect's own potential is counted, with no screening by free carriers or by a nearby defect of the other sign. The initial-state part is from the Kohn–Sham core level in the ground state, and the screening part is the rest, which is negative where the electrons screen the hole better than at the reference. The final state is the one that an SCF with a closed shell reached, and there are no satellites, widths or intensities. Few atoms lie beside a dilute defect, so a shift doesn't show that its peak could be seen. A small v is a vacancy.", "lab_check": "This method missed its lab check, whose mark was a mean miss of 25%. On 36 shifts of a host's atom with one or two known bonds changed, r²SCAN's mean miss was 0.63 eV, or 56% of the measured shifts' mean size (59% in HSE06 and 52% in PBEsol). Of the 34 that were measured at 0.3 eV or more, it gave 33 the right sign and 1 almost no shift, but it gave the smaller shift of Si–H in silicon the wrong sign. All are lines of O, C, Si, Ge or As, so no metal's line was checked, and none was measured at a lone defect in a bulk crystal. They are of the same bond at a surface, at an interface or in a film, where its strain, screening and charge differ. Our shift was too large in 13 of the 14 where our defect was charged (mostly O–H), and too small in 15 of the 22 where it was neutral. On 6 shifts between two forms of a guest, mostly in heavily doped or implanted samples, r²SCAN's mean miss was 2.55 eV (89%), with every sign right. Most of that miss is from two shifts in SiO₂ between forms of opposite charge, which it made about 2.5 times too large.", "known_error": "In our tests in r²SCAN, a cell about twice as large moved 35 shifts at 16 charged defects by a mean 0.02 eV (1.5% of their mean size) and at most 0.08, and 12 shifts at 6 neutral ones by a mean 0.04 eV (6%) and at most 0.15, at a deep defect in silicon. A cutoff of 600 eV with harder PAW files for the light elements moved 20 shifts by a mean 0.01 eV (0.7%). Like atoms' core levels in the perfect cells differ by up to 0.04 eV, and mostly by under 0.01, so a shift of under 0.1 eV means little. Searching 61 defects again, with three times the random moves, found a lower state at 7 of their 183 stable charges (4%).", "lines": [{"line": "Zr 3d", "atom": "Zr1", "which": "the defect's own Zr", "neighbours_in_r²SCAN": "7 O at 2.05 to 2.26 Å", "Bader_charge_in_r²SCAN_e": 2.66, "against": "the line of Zr_Hf(0) in the same crystal", "shift_eV": {"r²SCAN": 0.01, "HSE06": 0.0, "PBEsol": 0.0}, "agreement_between_methods": "The three methods agree that it's within 0.1 eV of zero. They span 0.01 eV.", "parts_in_r²SCAN_eV": {"initial_state": 0.0, "screening": 0.01}, "alignment_and_images_included_in_r²SCAN_eV": 0.01, "reference_sites_in_r²SCAN": [{"neighbours": "7 O at 2.05 to 2.26 Å", "Bader_charge_e": 2.66}]}, {"line": "O 1s", "atom": "O9", "which": "the O whose bonds the defect changes most, or one of several such, which is on or near a site of its own, 2.2 Å from the nearest part of the defect", "neighbours_in_r²SCAN": "2 Zr at 2.15 to 2.25 Å and 2 Hf at 2.16 to 2.23 Å", "Bader_charge_in_r²SCAN_e": -1.36, "against": "the line of O on the same kind of site in the perfect crystal", "shift_eV": {"r²SCAN": -0.02, "HSE06": 0.0, "PBEsol": -0.02}, "shift_from_the_mean_line_of_all_its_sites_eV": {"r²SCAN": 0.22, "HSE06": 0.26, "PBEsol": 0.22}, "agreement_between_methods": "The three methods agree that it's within 0.1 eV of zero. They span 0.02 eV.", "parts_in_r²SCAN_eV": {"initial_state": 0.04, "screening": -0.06}, "alignment_and_images_included_in_r²SCAN_eV": 0.03, "reference_sites_in_r²SCAN": [{"is_this_atom's": true, "share": 0.5, "neighbours": "4 Hf at 2.14 to 2.25 Å", "Bader_charge_e": -1.35, "shift_from_the_mean_eV": 0.24}, {"share": 0.5, "neighbours": "3 Hf at 2.04 to 2.14 Å", "Bader_charge_e": -1.29, "shift_from_the_mean_eV": -0.24}]}], "structure_in_r²SCAN": {"shape": "One Zr lies on a 7-fold site of Hf, with 7 O at 2.05 to 2.26 Å. One Zr lies on a 7-fold site of Hf, with 7 O at 2.05 to 2.26 Å. Those two atoms are 3.55 Å apart.", "largest_force_eV_per_Å": 0.03, "triplet_above_the_closed_shell_at_this_structure_and_k_point_eV": 4.65, "nearest_and_most_shifted_atoms": {"columns": "atom, x, y and z (Å from the defect's middle), Bader charge (e), and initial-state shift (eV; Hf 4f, O 1s and Zr 3d) from its own site in the perfect crystal, or for one of the defect's own atoms from its reference", "rows": ["Zr1 0.898 0.218 1.518 +2.66 +0.00", "Zr2 -0.898 -0.218 -1.518 +2.66 +0.00", "O3 2.079 1.730 0.800 -1.29 +0.02", "O4 -2.079 -1.730 -0.799 -1.29 +0.02", "O5 2.621 -0.875 1.808 -1.30 +0.04", "O6 -2.621 0.875 -1.808 -1.30 +0.04", "O7 1.644 0.876 3.425 -1.30 +0.02", "O8 -1.644 -0.876 -3.425 -1.30 +0.02", "O9 0.242 -1.274 0.113 -1.36 +0.04", "O10 -0.242 1.274 -0.113 -1.36 +0.04", "O11 0.685 -1.340 -2.508 -1.35 +0.02", "O12 -0.685 1.340 2.508 -1.35 +0.02", "O13 0.200 1.345 -2.732 -1.35 -0.01", "O14 -0.200 -1.345 2.732 -1.35 +0.00", "Hf15 3.360 -0.218 3.698 +2.65 -0.01", "Hf16 -3.360 0.218 -3.698 +2.65 -0.01"]}, "references": {"Zr_Hf(0)": "One Zr lies on a 7-fold site of Hf, with 7 O at 2.05 to 2.26 Å."}, "primitive_cell_Å": ["5.1136 0.0000 -0.0068", "0.0000 5.1816 0.0000", "-0.8647 0.0000 5.2237"], "supercell_matrix": [[-1, 2, -1], [1, 2, 1], [2, -1, -1]], "nearest_image_Å": 12.4}, "run_times": ["r²SCAN relaxation in VASP, with core levels and a triplet's single point, 2 runs (144 atoms): 491 to 781 s each on 16 vCPUs (Intel Xeon).", "r²SCAN relaxation of the perfect cell in VASP, with core levels and Bader charges (144 atoms): 341 s on 16 vCPUs (AMD EPYC).", "r²SCAN single point in VASP, and its Bader charges in critic2, 3 runs (144 atoms): 203 to 274 s each on 16 vCPUs (AMD EPYC, Intel Xeon).", "r²SCAN single points without a core hole and with each, in VASP, from a semilocal warm-up, 3 runs (144 atoms): 433 to 1,460 s each on 16 vCPUs (AMD EPYC, Intel Xeon).", "HSE06 single point without a core hole, in VASP, from a semilocal warm-up, 3 runs (144 atoms): 1,096 to 2,338 s each on 16 vCPUs (AMD EPYC, Intel Xeon).", "HSE06 single point with a core hole, in VASP, from a semilocal warm-up, 5 runs (144 atoms): 1,254 to 1,949 s each on 16 vCPUs (AMD EPYC, Intel Xeon).", "PBEsol single points without a core hole and with each, in VASP, from a semilocal warm-up, 3 runs (144 atoms): 373 to 549 s each on 16 vCPUs (AMD EPYC).", "PBEsol single point without a core hole, in VASP, from a semilocal warm-up (144 atoms): 222 s on 16 vCPUs (AMD EPYC)."]}